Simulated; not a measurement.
{"formula": "YTi2Al5", "space_group": "I4/mmm", "property": "plasma frequency and Fermi velocity", "method": {"name": "r²SCAN", "program": "The DFT code and BoltzTraP2 26.3.1", "known_error": "In our tests on 28 metals, its plasma frequencies missed the measured ones by 13% in the median and were mostly too high, most of all in the magnets Fe and FeSn, at 1.7 and 2.6 times the measured."}, "notes": ["BoltzTraP2 interpolated the bands from 507 irreducible k-points. The sums over the Fermi surface are at 300 K, without spin–orbit coupling. The plasma frequency is Drude's, unscreened. All electrons are taken to have one mean free path λ, which isn't calculated. Correlations that make electrons heavier are left out.", "These are the figures of the magnetic order that is given, and can change much with that order."], "caution": "The crystal's structure or ground state is in some doubt; see the notes after the results.", "structure": {"cell": {"a": 4.096, "c": 16.853}, "sites": [["Y", "2a", 0, 0, 0], ["Ti", "4e", 0, 0, 0.2427], ["Al", "2b", 0, 0, 0.5], ["Al", "8g", 0, 0.5, 0.1334]], "relaxed_in": "r²SCAN", "starting_structure": "a calculated one from the Alexandria database"}, "values": {"plasma_frequency_eV": 3.24, "rms_fermi_velocity_1e5_m_per_s": 4.06, "resistivity_times_mean_free_path_1e-16_ohm_m2": 21.9, "lowest_plasma_frequency_eV": 2.26, "highest_plasma_frequency_eV": 3.63, "resistivity_times_mean_free_path_along_best_axis_1e-16_ohm_m2": 17.8, "resistivity_times_mean_free_path_along_worst_axis_1e-16_ohm_m2": 40.3}, "ground_state": {"method": "r²SCAN", "program": "dft", "energy_above_hull_meV_per_atom": 76, "magnetic_order": "antiferromagnetic", "kind_of_order_is_decided_in_this_method": false}, "notes_on_the_results": {"notes": ["The plasma frequency is 3.63 eV in the ab plane and 2.26 along c, with a root mean square of 3.24. On their own k-mesh, these sums have 0.43 states per eV and atom at the Fermi level.", "The resistivity times λ is 17.8 × 10⁻¹⁶ Ω m² in the ab plane and 40.3 along c, with a harmonic mean of 21.9.", "The remaining notes are on the crystal's structure and ground state.", "The magnetic order is undecided, since the lowest states are too close to rank with confidence. Only some starts reach its moments, and DFT often gives such a metal moments that the real one lacks, so this one's may not be real."]}, "run_times": {"this_property": ["r²SCAN single point with band energies, 7 runs (16 atoms, 288 k-points, spin-polarised): from 16 s (bands at 40 k-points) to 53 s (bands at 320 k-points) on 16 vCPUs (AMD EPYC), summing to 4.1 min.", "BoltzTraP2, band interpolation and Boltzmann transport, 4 runs (16 atoms, 20 bands): from 5 s (40 irreducible k-points) to 8 s (198 irreducible k-points) on 4 vCPUs (AMD EPYC), summing to 25 s.", "Together these used 67 vCPU-minutes."]}}